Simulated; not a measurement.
{"film": "CuAl2", "face": "θ-CuAl₂(101)", "precursor": "Cu(P(CH3)3)(acac)", "co_reactants": ["AlI3", "H2"], "abbreviations": {"Hacac": "acetylacetone (enol), C5H8O2", "acac": "acetylacetonate, C5H7O2"}, "about": "A calculated cycle of thermal atomic layer deposition (ALD), in growth on one face of the film itself, so it says nothing of nucleation on another material. Its values are calculated, and use a measurement only where they say so. The precursor and the process may never have been tried, and volatility wasn't calculated. * marks an adsorbed species, (g) a gas and (s) a solid. Formulas show which atoms are joined, and no multiple bonds.", "caveat": "In rev-vdW-DF2's tests of this slab with Cl, CO and an adatom, a finer k-mesh than the energies' moved an energy of adsorption by up to 0.03 eV (2.5%), a wider cell (where the site was the same) by 0.01 eV (1.1%), and more held layers by 0.11 eV (10.4%), where the percentages are of those energies' mean size. By rev-vdW-DF2's static energies this ending would take up more Al even at the film's Al-poor limit, so a lone fragment here binds to a face that would probably be partly covered. The film is taken to be this form of the crystal, though it may grow in another, or be amorphous.", "series": ["Thermal ALD on θ-CuAl₂(101) with AlI3 and then H2, in which the metal's precursor changes", "Thermal ALD on θ-CuAl₂(101) from Cu(P(CH3)3)(acac), in which the co-reactant changes", "Thermal ALD from Cu(P(CH3)3)(acac) and AlI3 and then H2, in which the film or its face changes"], "conditions": "Cu(P(CH3)3)(acac) at 10 Pa for 2 s, then AlI3 at 100 Pa for 10 s, then H2 at 100 Pa for 10 s, each followed by 5 s in vacuum. Single AlI3 units are in equilibrium with larger molecules, which are taken to land as such units with no barrier.", "method": {"slab": "The slab was cut from the crystal at rev-vdW-DF2's lattice (a = 6.044, c = 4.870 Å), and is 6.3 Å thick, with its lowest 42% of atoms held and Al and Cu outermost. In rev-vdW-DF2 its surface energy is 20% above that of the lowest face that was tried, (001), at chemical potentials midway between those of the film's equilibria with its two neighbouring solids.", "dft": "Plane-wave PAW DFT in our DFT code. Each adsorbed fragment and each step was calculated alone on a slab about 11 to 14 Å wide. Learned potentials proposed poses and paths, and rev-vdW-DF2 gave the structures and the adsorbates' harmonic vibrations. r²SCAN+rVV10, optB88-vdW and RPBE are single points on those. optB88-vdW is close kin to rev-vdW-DF2, so their agreement shows little. RPBE has no dispersion, and can leave a molecule unbound on those structures, which acts as a false barrier to its landing, so its kinetics means little for bulky precursors.", "network": "The steps were listed by rule: the loss of each ligand, the scissions of small fragments, chosen transfers of H and of ligands, and the ways to volatile products. A step outside that list may be faster. A metal complex or silane that any of our cycles doses is taken only in the pose in which it lands, even where a step makes it on the face. Some have a form that is lower by 0.2 to about 2 eV, so such a step can be far too slow. A larger ligand breaks down only by the one or two routes that a rough search with the learned potential PET-MAD found easiest, and takes H in one order. That choice matters: for one Ru precursor, adding other cycles' carbon fragments cut the growth 7 to 600 times, and the precursor's own deposition thousands of times. The co-reactant by itself runs on all this cycle's steps, which depend on the precursor's ligands, so its own deposit, and whether growth counts as self-limited, can differ greatly between cycles on one face.", "rates": "Harmonic transition-state theory, on the adsorbates' own modes less a saddle's lowest, with those under 50 cm⁻¹ raised to that, and ideal gases with their full entropy. There's no tunnelling, and equivalent paths count once. Diffusion and a molecule's landing in its adsorbed state are assumed to have no barrier. An atom joins or leaves a solid, with no barrier, as a bare adatom. On a flat face a lone one usually lies well above the solid, so the last ligand may leave more easily at a real step or island. A metal atom can also do so with one of the face's O, as at a kink, and in a further run with one halogen. Either can give etching, which may or may not be real. Where DFT's layers of a compound film's own elements, or of Al or Zn, gather into islands, atoms also pass straight between those and the solids, which can speed etching as well as growth, though a step's values are a lone adatom's. Other atoms first have to leave theirs.", "simulation": "Our own mean-field rate equations, with 15 sites a nm² and nothing fitted to measurements, ran from the clean face for up to 100 cycles. Residues can go on building up for thousands, so even a growth that isn't marked as still changing may later fall, or stop. By-products never return, one with a metal, Si or B but no C or H leaves no faster than its vapour pressure in that functional allows (where it isn't also a reactant, and the calculated solids and 100 Pa of O2 can make it up; RPBE's is often many powers of ten above the others', and can give false etching), and the face keeps its structure. In a cycle, residues stay on top and block the face, and a solid that their chemical potentials favour is only noted. The precursor was also run by itself, on the steps that all its cycles on this face share, and once more with its metal's carbides, nitrides, oxides and phosphides free to grow and one atomic layer of the film within reach. Any carbon of its own can also become graphite, with no barrier, in a third such run, and in no other. In those three its own O, and its N except on a nitride, are crowded as its other fragments are. No other solid has a surface of its own, so the model can miss the growth of an oxide that ends a real window. The cycles ended sooner only where they repeated exactly, or were very slow to integrate. Any others are marked as still changing if their deposit varied by over 5% plus 0.005 atoms a nm² in the last 30, unless they swing. A swing's mean can depend on the time steps. The metal and each calculated compound of the film's two elements can grow, with no barrier to nucleation or to mixing, though a bare metal atom reaches a compound only through its pure solid, and one atomic layer of the earlier film can react in each cycle, or in the whole of a reactant's run by itself. Many windows rest on that depth. Bare foreign adatoms that are under 1e-20 a site name no solid, unless the face also holds islands of them, or bare carbon chains.", "crowding": "A fragment's binding weakens as in DFT's layers of it, or of one with the same two or more atoms other than H, and steeply beyond the densest, which a small cell can make too sharp for a large ligand. Any other, and NH3, is raised by the layer's spreading pressure times its van der Waals footprint, and if it's volatile by at most its binding. Any attraction in DFT's layers is left out, unless single atoms gather into islands. A gas with a calculated vapour pressure counts as volatile above 1e-4 Pa, a sharp switch that can itself start or stop the growth. Only this cycle's own layers lend their curves, so another cycle on this face may crowd the same fragment differently. A molecule that may lie on top of the layer takes almost no room, so one that evaporates slowly can pile up past a layer. A metal complex's saddle is raised as its reactants are, and any other by the mean of its two sides. There are no hydrogen bonds between unlike species, so NH3 and H2O are hindered too much. In 5678 of our rev-vdW-DF2 calculations of a fragment or a saddle in a layer of another, made after this rule was chosen, the mean rise was 0.52 eV, and 0.80 eV by this rule, whose mean error was 0.50 eV (77% of the rises' mean size). 40% of those layers were of O, CO, Cl or F, and 75% on pure metals. A full layer can jam, since a step's products need their whole size in it, which can give a false lack of growth. Growth can be very sensitive to those sizes: making one residue 7% smaller cut one cycle's a hundredfold, and giving fragments that differ only in H their own sizes, in place of one, moved some onsets by over 200 K, in several functionals alike. The model also assumes that H crowds only H, that bare metal atoms crowd only each other, that a co-reactant's own O, N, halogen, Si, B, Al or Zn species crowd only each other (but for O beside a halide or oxide precursor), and that all the rest crowd each other. In DFT's layers those groups do crowd each other. The assumption stands in for a real layer's defects and for reactions on top of it, so the groups' amounts can add up to more than a real face holds. One further run has a single group. Where a layer was calculated in two cells, and its lone fragment binds more strongly in the wider one than in the narrower, that gain is left out, as is any smaller repulsion."}, "checks_against_measurements": ["This model missed our pass mark against published processes (70% of each outcome right, and temperatures within 50 K, better than guessing their median and 75% in order). So did an earlier version, whose cases guided its changes. It ran at its own doses, on flat faces, and is fitted to no case, but wasn't built blind to any. Growth counted, self-limited or not, at any temperature that the paper tried, unless one foreign solid stayed favoured. The figures are rev-vdW-DF2's. Its new cases are too few for a pass. Of 6 processes that grew the metal, it grew it in 3, but all of those are just old cases with one more dose. In 6 that grew an oxide or a nitride, it grew no metal, but nothing else either. For 7 precursors, its temperatures of decomposition were a mean 219 K from the published ones (42% of the absolute temperature; +162 K with its sign), or 120 K (23%; +40 K) if their carbon can become graphite, against 85 K for guessing their median. Many of the published ones are only upper bounds, and one is disputed. On the old cases, which are no test of the changes, it grew the metal in 19 of the 24 that did (RPBE in 4, and rev-vdW-DF2 in 2 if every adsorbate crowds every other), and wrongly in 3 of the 11 that didn't. It was off by 78 K (16%; +58 K) in 18 lowest reported temperatures of growth, against 47 K for guessing, and by 267 K (50%; +255 K) in 8 of decomposition, or 126 K (24%; +37 K) with graphite, against 86 K. Temperatures outside 50 to 650 °C count as those ends, and without graphite 9 of the 15 precursors didn't decompose below 650 °C. Most of the processes that grew the metal burn the ligands of Ru, Rh or Ir, and none confirms the model's growth from a chloride, or of a silicide or an aluminide.", "The model also missed our pass mark on published processes for Co, Cu, Ni, Pt, W and four nitrides, with no silicide or aluminide among them. They were listed beforehand, but the model was then changed after runs on closely related cycles, and a few weren't calculated. In rev-vdW-DF2 it grew the metal in 13 of 15 that did (7 if every adsorbate crowds every other, and 4 in RPBE), though two of those were only a Cu precursor's own decomposition. The count stayed at 13 until more of nitrogen's steps were added, which made it 14, but that came after these results had been seen, so the gain is no test. It grew the metal in just 2 of 12 more that had been set aside as poorer tests. It grew a conducting nitride in 2 of 10 that did, and only from 450 °C. Of 28 that gave an oxide, another nitride or nothing, it wrongly grew the conductor in 11 (4 with that crowding), and nothing in 14. With O₂ or O₃ as the only co-reactant, all 12 processes of Co, Cu, Ni and W really gave oxides, but it gave the metal in 7. It was off by a mean 122 K (23% of the absolute temperature; +89 K with its sign) in 11 lowest reported temperatures of growth, most of all on the nitrides, against 79 K for guessing their median. In 11 temperatures of decomposition, many only bounds and none on Cu or Ni, it was off by 264 K (51%; +264 K), or 135 K (26%; +84 K) with graphite, against 66 K. Those figures count as 650 °C the 2 that didn't grow below that, and the 7 that didn't decompose (1 with graphite).", "Against the tabulated enthalpies of 26 whole reactions of 12 precursors (halides, carbonyls and RuO₄), for each molecule of precursor, the mean absolute error was 1.57 eV (47% of the mean size) in rev-vdW-DF2, 1.59 (47%) in r²SCAN+rVV10, 1.94 (57%) in optB88-vdW and 1.76 (52%) in RPBE. Every one was too far uphill in every method, so the methods' spread doesn't show this error. VASP repeated three of them in all but RPBE, and was a further 0.05 to 0.36 eV uphill (2% to 13% of the error). In rev-vdW-DF2, 93 differences between them of over 0.3 eV (5.1 on average) were 15% off, and 95% had the right sign. So rev-vdW-DF2 missed our pass mark (0.5 eV and 15%). For 3 that burn two precursors' ligands, the mean absolute error was 5.53 eV (8.9% of the mean size) in rev-vdW-DF2, 4.46 (7.1%) in r²SCAN+rVV10, 5.67 (9.1%) in optB88-vdW and 4.88 (7.8%) in RPBE. So rev-vdW-DF2 missed our pass mark (the same).", "Against 15 barriers of small molecules on Ru, Rh, Ir and NiAl, derived from measurements (three are those of functionals that match molecular beams, one of them RPBE), the mean absolute error was 0.41 eV (46% of the mean size) in rev-vdW-DF2, 0.50 (55%) in r²SCAN+rVV10, 0.35 (39%) in optB88-vdW and 0.16 (18%) in RPBE. On average rev-vdW-DF2 put the 7 from the gas 0.56 eV (77%) too low, the 5 splittings on the surface 0.29 eV (31%) too low and the 3 recombinations 0.28 eV (22%) too high. In rev-vdW-DF2, 29 differences between them of over 0.2 eV (0.87 on average) were 58% off, and 86% had the right sign. So rev-vdW-DF2 missed our pass mark (0.2 eV and 25%, with differences under 50% off and 85% right in sign). RPBE met it. Trends between faces are barely tested. No measured case had a halogen, a precursor or a large ligand, or was on Mo or a silicide.", "Against 9 binding energies of H, O and small molecules on Ru, Rh and Ir, derived from measurements, the mean absolute error was 0.33 eV (29% of the mean size) in rev-vdW-DF2, 0.49 (43%) in r²SCAN+rVV10, 0.33 (29%) in optB88-vdW and 0.29 (25%) in RPBE. In rev-vdW-DF2, all of them were too strong. RPBE's error is mostly that of NH₃ and two alkanes, which it binds too weakly or not at all. In rev-vdW-DF2, 7 differences between them of over 0.2 eV (0.61 on average) were 25% off, and 100% had the right sign. So rev-vdW-DF2 missed our pass mark (0.2 eV and 25%, with differences under 50% off and 85% right in sign). Trends between faces are barely tested. No measured case had a halogen, a precursor or a large ligand, or was on Mo or a compound."], "this_network": {"fragments": 80, "steps": {"with a saddle": 104, "with no saddle on their lowest proposed path": 4, "with an estimated top": 4, "dropped, since a fragment of theirs falls apart by itself": 1}, "layers": 16}, "how_steps_are_given": "Each functional's list is the reaction energy and the barrier (electronic, in eV), and log10 of the rate constant per second at 200, 300 and 400 °C. All are for the bare face, and count from reactants that lie apart, so crowding changes them. A rate is the constant times each reactant's coverage, and a landing's is for one site at its dose's pressure. The bonds and the prefactor are rev-vdW-DF2's, and the prefactor goes with the electronic barrier at 300 °C. The lists of fastest steps rank only scissions, chosen transfers and desorption, and not additions or most other reverse steps, which may be faster.", "cycle": {"simulation": "rev-vdW-DF2's at 400 °C", "outcome": "no growth of CuAl2", "route": "A closed route for one unit of film, which doesn't run at any useful rate. It's pieced together from the commonest steps in any of that simulation's cycles, with a preference for taking up a co-reactant and for ordinary by-products.", "net": {"reaction": "Cu(P(CH3)3)(acac)(g) + 3/2 [AlI3]2(g) + 7/2 H2(g) → CuAl2(s) + Al(acac)I2(g) + P(CH3)3(g) + 7 HI(g)", "electronic energy, and free energy at 200, 300 and 400 °C with each gas at 1 bar, in eV": {"rev-vdW-DF2": [4.91, 2.58, 2.16, 1.74], "r²SCAN+rVV10": [5.21, 2.88, 2.46, 2.04], "optB88-vdW": [5.44, 3.11, 2.69, 2.27], "RPBE": [4.65, 2.32, 1.89, 1.48]}, "agreement": "The functionals agree on the sign at 300 °C, where they differ by up to 0.80 eV, or 35% of its mean size.", "by_other_methods": {"about": "Enthalpy at 298 K, partly from measurement. The gases and the solid's free atoms are in each method, in Gaussians, with rev-vdW-DF2's vibrations. The atoms condense by their elements' measured enthalpies of sublimation (CRC Handbook, 2000), and a compound forms from its elements in rev-vdW-DF2. It has no spin–orbit coupling, whose lowering of a heavy atom would put deposition further downhill. No rate or simulation uses it. Against the tabulated enthalpies of 12 reductions of gaseous halides and oxides by H₂, the mean absolute error was 0.46 eV (20% of the mean size) in ωB97M-V, 0.55 (23%) in ωB97M(2) and 0.35 (15%) in CCSD(T). So ωB97M-V missed our pass mark (0.5 eV and 15%). On the 26 reactions by which the slabs' methods were checked, the mean absolute error was 0.72 eV (21% of the mean size) in ωB97M-V, 0.85 (25%) in ωB97M(2) and 0.32 (9.4%) in CCSD(T). On the 3 that burn ligands, the mean absolute error was 1.68 eV (2.7% of the mean size) in ωB97M-V, 1.68 (2.7%) in ωB97M(2) and 0.32 (2.1%) in CCSD(T) (on the 1 that gave a value). No scored case had Rh or Ir.", "enthalpy_at_25_°C_eV": {"CCSD(T)": 5.45, "ωB97M-V": 5.07, "ωB97M(2)": 5.62}}}, "doses": [{"dose": "Cu(P(CH3)3)(acac)", "sum": "1/2 CuAl2(s) + Cu(P(CH3)3)(acac)(g) + 2 I* → 3/2 Cu(s) + Al(acac)I2(g) + P(CH3)3(g)", "steps": [{"step": "Cu(P(CH3)3)(acac)(g) → Cu(P(CH3)3)(acac)*", "rev-vdW-DF2": [-2.69, 0.0, 3.7, 3.7, 3.6], "r²SCAN+rVV10": [-3.04, 0.0, 3.7, 3.7, 3.6], "optB88-vdW": [-2.86, 0.0, 3.7, 3.7, 3.6], "RPBE": [-0.89, 0.0, 3.7, 3.7, 3.6]}, {"step": "Cu(P(CH3)3)(acac)* → Cu(P(CH3)3)* + acac*", "note": "Its lowest proposed path had no saddle. Any further barrier is the height of a pose on that path over the lowest one.", "rev-vdW-DF2": [-1.12, 0.02, 11.8, 11.8, 11.8], "r²SCAN+rVV10": [-1.24, 0.0, 12.6, 12.5, 12.4], "optB88-vdW": [-1.04, 0.07, 11.3, 11.4, 11.5], "RPBE": [-1.22, 0.19, 10.0, 10.4, 10.6], "log10_prefactor": 12.0}, {"step": "Cu(P(CH3)3)* → Cu* + P(CH3)3*", "rev-vdW-DF2": [0.28, 0.69, 5.2, 6.5, 7.3], "r²SCAN+rVV10": [0.28, 0.74, 4.6, 6.0, 7.0], "optB88-vdW": [0.3, 0.7, 5.1, 6.4, 7.3], "RPBE": [0.29, 0.77, 4.3, 5.7, 6.7], "bonds_at_the_saddle": "Cu–P 2.63 Å", "log10_prefactor": 12.5}, {"step": "P(CH3)3* → P(CH3)3(g)", "rev-vdW-DF2": [1.22, 1.22, 4.3, 6.4, 7.8], "r²SCAN+rVV10": [1.46, 1.46, 1.7, 4.3, 6.0], "optB88-vdW": [1.22, 1.22, 4.4, 6.4, 7.8], "RPBE": [0.47, 0.47, 12.4, 13.0, 13.1], "log10_prefactor": 17.1}, {"step": "Cu* → Cu(s)", "reaction_energy_eV": {"rev-vdW-DF2": 0.0, "r²SCAN+rVV10": 0.02, "optB88-vdW": -0.02, "RPBE": 0.13}}, {"step": "1/2 CuAl2(s) → 1/2 Cu(s) + Al*", "reaction_energy_eV": {"rev-vdW-DF2": 0.27, "r²SCAN+rVV10": 0.19, "optB88-vdW": 0.28, "RPBE": 0.27}}, {"step": "Al* + acac* → Al(acac)*", "note": "Its top is the highest of several saddles.", "rev-vdW-DF2": [-0.12, 0.63, 6.3, 7.5, 8.3], "r²SCAN+rVV10": [-0.12, 0.85, 3.9, 5.5, 6.6], "optB88-vdW": [-0.15, 0.57, 7.0, 8.0, 8.7], "RPBE": [0.15, 0.74, 5.2, 6.5, 7.5], "bonds_at_the_saddle": "Al–O 2.24 Å", "log10_prefactor": 13.0}, {"step": "Al(acac)* + I* → Al(acac)I*", "rev-vdW-DF2": [-0.37, 0.07, 12.7, 12.9, 13.1], "r²SCAN+rVV10": [-0.25, 0.06, 12.8, 13.0, 13.1], "optB88-vdW": [-0.51, 0.03, 13.0, 13.1, 13.1], "RPBE": [-0.22, 0.0, 13.0, 13.1, 13.1], "bonds_at_the_saddle": "Al–I 3.22 Å", "log10_prefactor": 13.5}, {"step": "Al(acac)I* + I* → Al(acac)I2*", "note": "Its lowest proposed path had no saddle. Any further barrier is the height of a pose on that path over the lowest one.", "rev-vdW-DF2": [4.2, 5.8, 6.9], "r²SCAN+rVV10": [0.99, 0.99, 2.4, 4.3, 5.7], "optB88-vdW": [0.81, 0.81, 4.3, 5.9, 7.0], "RPBE": [0.86, 0.92, 3.5, 5.3, 6.6], "log10_prefactor": 13.0}, {"step": "Al(acac)I2* → Al(acac)I2(g)", "rev-vdW-DF2": [1.16, 1.16, 7.9, 10.0, 11.4], "r²SCAN+rVV10": [1.27, 1.27, 6.8, 9.1, 10.6], "optB88-vdW": [1.31, 1.31, 6.4, 8.7, 10.3], "RPBE": [-0.75, 0.0, 13.0, 13.1, 13.1], "log10_prefactor": 20.2}]}, {"dose": "AlI3", "sum": "3/2 Cu(s) + 3/2 [AlI3]2(g) → 3/2 CuAl2(s) + 9 I*", "steps": [{"step": "[AlI3]2(g) → 2 AlI3*", "times": "3/2", "rev-vdW-DF2": [-2.87, 0.0, 3.1, 1.4, 0.2], "r²SCAN+rVV10": [-3.17, 0.0, 4.0, 2.5, 1.1], "optB88-vdW": [-2.91, 0.0, 3.4, 1.7, 0.4], "RPBE": [-1.19, 0.0, -0.9, -1.9, -2.6]}, {"step": "AlI3* → AlI2* + I*", "times": "3", "rev-vdW-DF2": [-0.1, 0.01, 12.2, 12.2, 12.2], "r²SCAN+rVV10": [-0.15, 0.0, 12.5, 12.4, 12.4], "optB88-vdW": [-0.08, 0.0, 12.3, 12.3, 12.3], "RPBE": [-0.17, 0.04, 11.9, 12.0, 12.0], "bonds_at_the_saddle": "Al–I 3.05 Å", "log10_prefactor": 12.3}, {"step": "AlI2* → AlI* + I*", "times": "3", "rev-vdW-DF2": [-0.23, 0.24, 9.9, 10.4, 10.7], "r²SCAN+rVV10": [-0.34, 0.19, 10.5, 10.9, 11.1], "optB88-vdW": [-0.15, 0.27, 9.6, 10.1, 10.5], "RPBE": [-0.32, 0.3, 9.3, 9.9, 10.3], "bonds_at_the_saddle": "Al–I 3.60 Å", "log10_prefactor": 12.5}, {"step": "AlI* → Al* + I*", "times": "3", "rev-vdW-DF2": [-0.2, 0.21, 10.0, 10.4, 10.6], "r²SCAN+rVV10": [-0.33, 0.15, 10.6, 10.8, 11.1], "optB88-vdW": [-0.16, 0.24, 9.6, 10.1, 10.4], "RPBE": [0.01, 0.37, 8.3, 9.0, 9.4], "bonds_at_the_saddle": "Al–I 2.83 Å", "log10_prefactor": 12.2}, {"step": "Cu(s) + Al* → CuAl(s)", "times": "3/2", "reaction_energy_eV": {"rev-vdW-DF2": -0.46, "r²SCAN+rVV10": -0.43, "optB88-vdW": -0.48, "RPBE": -0.46}}, {"step": "CuAl(s) + Al* → CuAl2(s)", "times": "3/2", "reaction_energy_eV": {"rev-vdW-DF2": -0.08, "r²SCAN+rVV10": 0.05, "optB88-vdW": -0.08, "RPBE": -0.08}}]}, {"dose": "H2", "sum": "7/2 H2(g) + 7 I* → 7 HI(g)", "steps": [{"step": "H2(g) → H2*", "times": "7/2", "rev-vdW-DF2": [-0.04, 0.0, 5.8, 5.7, 5.7], "r²SCAN+rVV10": [-0.04, 0.0, 5.8, 5.7, 5.7], "optB88-vdW": [-0.06, 0.0, 5.8, 5.7, 5.7], "RPBE": [0.01, 0.01, 5.8, 5.7, 5.7]}, {"step": "H2* → 2 H*", "times": "7/2", "rev-vdW-DF2": [-0.45, 0.68, 3.5, 4.6, 5.3], "r²SCAN+rVV10": [-0.78, 0.42, 6.2, 6.8, 7.3], "optB88-vdW": [-0.41, 0.79, 2.3, 3.6, 4.5], "RPBE": [-0.34, 0.83, 2.0, 3.3, 4.3], "bonds_at_the_saddle": "H–H 1.23 Å", "log10_prefactor": 10.6}, {"step": "H* + I* → HI*", "times": "7", "rev-vdW-DF2": [1.68, 1.75, -4.6, -1.3, 1.0], "r²SCAN+rVV10": [2.04, 2.09, -8.2, -4.3, -1.5], "optB88-vdW": [1.67, 1.74, -4.5, -1.2, 1.1], "RPBE": [1.61, 1.64, -3.4, -0.3], "bonds_at_the_saddle": "I–H 1.64 Å", "log10_prefactor": 14.1}, {"step": "HI* → HI(g)", "times": "7", "rev-vdW-DF2": [0.3, 0.3, 11.7, 12.1, 12.3], "r²SCAN+rVV10": [0.29, 0.29, 11.8, 12.1, 12.4], "optB88-vdW": [0.34, 0.34, 11.3, 11.7, 12.0], "RPBE": [-0.07, 0.0, 13.0, 13.1, 13.1], "log10_prefactor": 14.7}]}]}, "competing_reactions": {"fastest_steps_of_each_reactant_and_ligand": {"Cu(P(CH3)3)(acac)*": [{"step": "Cu(P(CH3)3)(acac)* → Cu(P(CH3)3)* + acac*", "values": "as above"}, {"step": "Cu(P(CH3)3)(acac)* → Cu(acac)* + P(CH3)3*", "rev-vdW-DF2": [-0.62, 0.26, 10.1, 10.5, 10.9], "r²SCAN+rVV10": [-0.76, 0.35, 9.1, 9.8, 10.2], "optB88-vdW": [-0.53, 0.26, 10.1, 10.5, 10.9], "RPBE": [-0.69, 0.34, 9.2, 9.8, 10.3], "bonds_at_the_saddle": "Cu–P 2.89 Å", "log10_prefactor": 12.8}, {"step": "Cu(P(CH3)3)(acac)* → Cu(CH3C(O)CHC(CH2)O)(P(CH3)3)* + H*", "note": "Its top isn't a converged saddle, but is held where a learned potential's was.", "rev-vdW-DF2": [-0.18, 0.81, 5.4, 6.6, 7.5], "r²SCAN+rVV10": [-0.25, 0.72, 6.4, 7.4, 8.2], "optB88-vdW": [-0.14, 0.86, 4.9, 6.2, 7.1], "RPBE": [0.21, 1.07, 2.6, 4.3, 5.5], "log10_prefactor": 13.7}, {"step": "Cu(P(CH3)3)(acac)* → Cu(P(CH3)3)(acac)(g)", "rev-vdW-DF2": [2.69, 2.69, -9.1, -4.3, -0.9], "r²SCAN+rVV10": [3.04, 3.04, -12.9, -7.4, -3.6], "optB88-vdW": [2.86, 2.86, -10.9, -5.8, -2.2], "RPBE": [0.89, 0.89, 10.0, 11.5, 12.5], "log10_prefactor": 19.3}], "AlI3*": [{"step": "AlI3* → AlI2* + I*", "values": "as above"}, {"step": "AlI3* → AlI3(g)", "rev-vdW-DF2": [1.94, 1.94, -3.1, 0.4, 2.7], "r²SCAN+rVV10": [2.15, 2.15, -5.3, -1.5, 1.1], "optB88-vdW": [1.97, 1.97, -3.4, 0.1, 2.5], "RPBE": [0.91, 0.91, 7.9, 9.4, 10.4], "log10_prefactor": 17.4}], "H2*": [{"step": "H2* → H2(g)", "rev-vdW-DF2": [0.04, 0.04, 11.5, 11.4, 11.4], "r²SCAN+rVV10": [0.04, 0.04, 11.6, 11.5, 11.4], "optB88-vdW": [0.06, 0.06, 11.4, 11.3, 11.3], "RPBE": [-0.01, 0.0, 12.1, 11.9, 11.7], "log10_prefactor": 11.8}, {"step": "H2* → 2 H*", "values": "as above"}], "acac*": [{"step": "acac* → CH3CCHC(CH3)O* + O*", "rev-vdW-DF2": [-0.79, 0.41, 7.7, 8.3, 8.8], "r²SCAN+rVV10": [-0.97, 0.46, 7.2, 7.9, 8.4], "optB88-vdW": [-0.95, 0.36, 8.2, 8.8, 9.1], "RPBE": [0.22, 1.1, 0.3, 2.3, 3.6], "bonds_at_the_saddle": "C–O 1.94 Å", "log10_prefactor": 12.0}, {"step": "acac* → CH3C(O)CHC(CH2)O* + H*", "rev-vdW-DF2": [0.11, 1.04, 2.7, 4.3, 5.5], "r²SCAN+rVV10": [0.02, 1.05, 2.6, 4.2, 5.4], "optB88-vdW": [0.16, 1.06, 2.5, 4.1, 5.3], "RPBE": [0.54, 1.29, 0.1, 2.1, 3.6], "bonds_at_the_saddle": "C–H 1.70 Å", "log10_prefactor": 13.5}], "P(CH3)3*": [{"step": "P(CH3)3* → P(CH3)3(g)", "values": "as above"}, {"step": "P(CH3)3* → P(CH3)2* + CH3*", "rev-vdW-DF2": [-0.06, -6.0, -2.7, -0.4], "r²SCAN+rVV10": [-0.16, 1.9, -7.0, -3.6, -1.1], "optB88-vdW": [-0.1, 1.81, -6.0, -2.7, -0.4], "RPBE": [-0.01, 2.01, -8.1, -4.5, -1.9], "bonds_at_the_saddle": "P–C 2.46 Å", "log10_prefactor": 13.2}]}, "the_precursor_alone": {"about": "One dose and purge of the precursor on the clean face at 400 °C, in rev-vdW-DF2's simulation.", "gases_given_off_less_taken_up_per_nm2": {"H2(g)": 5.2, "Cu(P(CH3)3)(acac)(g)": -4.3, "P(CH3)3(g)": 4.3, "CH3CCH(g)": 0.44, "C2H2(g)": 0.21, "CH3CHCHC(CH3)O(g)": 0.046, "C2H4(g)": 0.0058}, "left_on_each_nm2": {"O*": 5.0, "CHCC*": 3.0, "Al*": 2.7, "Cu*": 2.4, "CH3CCHCCH2*": 0.3}, "one_of_its_routes": "1/2 CuAl2(s) + Cu(P(CH3)3)(acac)(g) → Al(acac)* + 3/2 Cu* + P(CH3)3(g)", "steps": [{"step": "Cu(P(CH3)3)(acac)(g) → Cu(P(CH3)3)(acac)*", "values": "as above"}, {"step": "Cu(P(CH3)3)(acac)* → Cu(P(CH3)3)* + acac*", "values": "as above"}, {"step": "Cu(P(CH3)3)* → Cu* + P(CH3)3*", "values": "as above"}, {"step": "P(CH3)3* → P(CH3)3(g)", "values": "as above"}, {"step": "1/2 CuAl2(s) → 1/2 Cu(s) + Al*", "values": "as above"}, {"step": "Al* + acac* → Al(acac)*", "values": "as above"}, {"step": "Cu(s) → Cu*", "times": "1/2", "reaction_energy_eV": {"rev-vdW-DF2": 0.0, "r²SCAN+rVV10": -0.02, "optB88-vdW": 0.02, "RPBE": -0.13}}]}, "by_thermodynamics": {"about": "Each reactant's most favourable overall reaction by itself or with the film, whatever its rate, among the calculated solids and this network's gases, by rev-vdW-DF2's free energy at 300 °C.", "Cu(P(CH3)3)(acac)": {"reaction": "14 CuAl2(s) + Cu(P(CH3)3)(acac)(g) → 2/3 Al2O3(s) + 8/3 Al4C3(s) + 15 CuAl(s) + AlP(s) + 8 H2(g)", "electronic energy, and free energy at 200, 300 and 400 °C with each gas at 1 bar, in eV": {"rev-vdW-DF2": [-9.52, -13.74, -14.25, -14.76], "r²SCAN+rVV10": [-11.2, -15.43, -15.93, -16.45], "optB88-vdW": [-11.58, -15.81, -16.31, -16.83], "RPBE": [-4.78, -9.0, -9.51, -10.02]}, "agreement": "The functionals agree on the sign at 300 °C, where they differ by up to 6.80 eV, or 49% of its mean size."}, "AlI3": "none", "H2": "none"}, "decomposition_in_the_gas": {"method": "Single points in Gaussian bases in our DFT code, on PBE0-D3(BJ) structures, for the single steps that a search with the learned potential OrbMol-v2 found likeliest. Saddles have transition-state theory's rates, and bonds that break without one a ceiling, from rejoining at every collision. The rates are for 10 Pa of the vapour in 100 Pa of N2, and are forward ones alone, so less is lost where the products rejoin. Surfaces, chains and routes of several steps aren't counted, and can be far faster. Against 5 measured rates of silanes' and aluminium alkyls' eliminations at high pressure, the rates were off by a mean factor of 18.1 in ωB97M-V, 19.8 in PBE0-D3(BJ) and 86.0 in r²SCAN-D4. As free-energy barriers, in ωB97M-V, 8 differences between them of over 0.2 eV (0.68 on average) were 29% off, and 100% had the right sign. So ωB97M-V missed our pass mark (tenfold, with differences under 50% off and 85% right in sign). No transition metal's rate was checked, nor the slowing at low pressure. These rates aren't in the simulation.", "Cu(P(CH3)3)(acac)": {"fastest_at_400_°C": "Cu(P(CH3)3)(acac) → Cu(acac) + P(CH3)3", "log10 of a ceiling on the calculated channels' forward rate per second at 200, 300 and 400 °C": {"ωB97M-V": [-0.7, 2.6, 4.8], "PBE0-D3(BJ)": [-2.0, 1.4, 3.9], "r²SCAN-D4": [-4.5, -0.6, 2.1], "ωB97M(2)": [-3.0, 0.6, 3.1], "CCSD(T)": [-1.6, 4.1]}}, "AlI3": {"fastest_at_400_°C": "AlI3 → AlI2 + I", "log10 of a ceiling on the calculated channels' forward rate per second at 200, 300 and 400 °C": {"ωB97M-V": [-21.0, -15.3, -11.3], "PBE0-D3(BJ)": [-20.9, -15.2, -11.2], "r²SCAN-D4": [-20.4, -14.8, -10.9], "ωB97M(2)": [-22.0, -16.1, -12.0], "CCSD(T)": [-21.9, -16.1, -12.0]}, "notes_on_the_results": {"doubts": ["The splitting of Al2I6 isn't counted as decomposition. In ωB97M-V, 14.1% of the formula units in 10 Pa are single AlI3 at 100 °C, and 100% at 400 °C. The total lacks their reactions with each other, and the oligomers' own channels."]}}, "H2": {"fastest_at_400_°C": "H2 → 2 H", "log10 of a ceiling on the calculated channels' forward rate per second at 200, 300 and 400 °C": {"ωB97M-V": [-39.8, -31.6, -25.8], "PBE0-D3(BJ)": [-38.0, -30.1, -24.5], "r²SCAN-D4": [-39.4, -31.3, -25.6], "ωB97M(2)": [-39.8, -31.6, -25.8], "CCSD(T)": [-40.2, -31.9, -26.1]}}}}, "simulated_growth": {"about": "Simulated every 25 °C. Growth is the metal's atoms a nm² in the last cycle, and counts from 0.15. It's unlimited, as in chemical vapour deposition, if it's over 30 or if a dose of the precursor by itself still deposits over a quarter as much after 200 to 1,900 s of it, on the shared steps, which lack any traps or routes that this cycle's add. That deposit may then still be changing, by tenfold or more. What one reactant deposits otherwise is named at about that share, and etching is a net loss of the metal. Such rates assume an endless supply of gas. Self-limited growth needn't be saturated, since the cycle may clear the residues that stop a reactant by itself. A window is where growth is self-limited, the metal's share of the deposit is within 9 at.% of the film's, the precursor doesn't go on depositing with its residues, and no foreign solid is named. One is named only if it's favoured at the end of every dose (in unlimited growth, of the precursor's), among the elements and the incomplete set of compounds, nearly all binary, that were calculated. The face also has to hold over one atom a nm² of each of its foreign elements, even if only in whole ligands, so a solid may be favoured within a window too. Of several, the one that gains most for each of its atoms is named, though another may be more stable. All four functionals put every checked deposition from a halide, a carbonyl or RuO4 too far uphill, by about half of its enthalpy's mean size, so a lack of growth, or etching, may be false even where they agree.", "doubt": "Any metal from the precursor by itself grows at this compound face's rates, though it would soon cover the face, so such growth may be false. As the precursor lands, a ligand already lets go of much of its hold on the metal, so its binding includes that, and its first barriers aren't those of the whole molecule. Whether a search finds such a form is partly chance, and can make similar precursors' binding differ by over 2 eV. The precursor's carbon has no sink in the model's main runs, so any that stays shuts the face, and limits the growth by assumption. A lack of deposition by the precursor alone, or a window's upper end, is therefore no sign that it's stable. In the other limit, if its carbon can also become graphite with no barrier, which may be too easy, the precursor alone still stops up to 650 °C in rev-vdW-DF2. Other residues, or fragments that don't reach bare C, can still shut the face, so that is no sign of stability either. Up to 400 °C the film is etched as CuI in only some functionals (350 to 400 °C in RPBE), so that may be their error. At 350 °C that gas's vapour pressure is about 1e-5 Pa in rev-vdW-DF2, 1e-9 Pa in r²SCAN+rVV10, 1e-6 Pa in optB88-vdW and 1e2 Pa in RPBE. Near or below the simulated amounts of Cu*, I* and O*, DFT's layers rebuild the face or react, so their saturation is unsure, and a real face may go on reacting.", "rev-vdW-DF2": {"outcomes": {"50 to 75 °C": "no growth of CuAl2, with solid Al2O3 favoured", "100 to 300 °C": "no growth of CuAl2, with solid C favoured", "325 to 350 °C": "no growth of CuAl2, with solid Al2O3 favoured", "375 to 450 °C": "no growth of CuAl2", "475 to 500 °C": "etching", "525 °C": "etching, with solid Al2O3 favoured", "550 to 650 °C": "etching; a dose converts or removes nearly all of the main solid within reach, so the amounts may depend on that assumed depth"}, "°C": [100, 150, 200, 250, 300, 350, 400], "Cu in a cycle": [0, 0, 0, 0, 0.017, 0, 0], "Al in a cycle": [-0.0097, -0.04, -0.017, 0, 0, -0.038, -0.0058], "Cu from the precursor alone, with no sink for its carbon": [0, 0, 0, 0, 0, 0, 0], "Cu from the precursor alone, if its residues can form solids, and its carbon graphite, with no barrier": [0, 0, 0, 0, 0.013, 0.007, 0], "still_changing_in_the_last_cycle": "300 and 350 °C", "where_the_film_loses_almost_only_Al,_which_can't_last": "100, 150 to 175 and 225 °C", "C left in broken ligands by its first dose": [11, 11, 11, 11, 11, 11, 11], "at_400_°C_where_the_cycles_give_no_growth": {"left_on_each_nm2": {"O*": 15, "Cu*": 6.5, "I*": 3.5, "CuI*": 0.47}}}, "r²SCAN+rVV10": {"outcomes": {"50 to 150 °C": "no growth of CuAl2, with solid Al2O3 favoured", "175 to 300 °C": "no growth of CuAl2, with solid C favoured", "325 to 575 °C": "no growth of CuAl2, with solid Al2O3 favoured", "600 to 650 °C": "self-limited growth, off the film's composition, with solid Al2O3 favoured"}, "°C": [100, 150, 200, 250, 300, 350, 400], "Cu in a cycle": [0, 0, 0, 0, 0.019, 0, 0], "Al in a cycle": [0, -0.015, -0.01, 0, 0, 0, 0], "Cu from the precursor alone, with no sink for its carbon": [0, 0, 0, 0, 0, 0, 0], "Cu from the precursor alone, if its residues can form solids, and its carbon graphite, with no barrier": [0, 0, 0, 0, 0.0055, 0.015, 0], "still_changing_in_the_last_cycle": "50, 325 and 400 °C", "where_the_film_loses_almost_only_Al,_which_can't_last": "150 and 200 °C", "earlier_cycles_that_did_grow_where_the_last_doesn't,_if_ten_or_more": {"325 °C": 10}, "C left in broken ligands by its first dose": [11, 11, 11, 12, 12, 11, 11], "at_400_°C_where_the_cycles_give_no_growth": {"left_on_each_nm2": {"O*": 15, "Cu*": 6.4, "I*": 4.1, "CuI*": 0.11}, "most_limiting_step": "None was confirmed. Making H* + I* → HI* ten times faster both ways raises the growth a few cycles later from 0.00037 to 0.0019, the most of 11 tried that pile up no residue, but that gain fades. Over the last 20 of 200 more cycles the mean growth is 7.7e-05 with that haste, and 6.4e-05 without. No other step was followed so long."}}, "optB88-vdW": {"outcomes": {"50 to 75 °C": "no growth of CuAl2, with solid Al2O3 favoured", "100 to 300 °C": "no growth of CuAl2, with solid C favoured", "325 to 450 °C": "no growth of CuAl2", "475 to 500 °C": "etching", "525 to 650 °C": "etching; a dose converts or removes nearly all of the main solid within reach, so the amounts may depend on that assumed depth"}, "°C": [100, 150, 200, 250, 300, 350, 400], "Cu in a cycle": [0, 0, -0.015, 0, 0.014, 0, -0.0065], "Al in a cycle": [0, -0.0091, -0.073, -0.013, 0, 0, -0.013], "Cu from the precursor alone, with no sink for its carbon": [0, 0, 0, 0, 0, 0, 0], "Cu from the precursor alone, if its residues can form solids, and its carbon graphite, with no barrier": [0, 0, 0, 0, 0.0096, 0, 0], "still_changing_in_the_last_cycle": "125, 200 to 250 and 300 °C", "where_the_film_loses_almost_only_Al,_which_can't_last": "175 °C", "earlier_cycles_that_did_grow_where_the_last_doesn't,_if_ten_or_more": {"50 °C": 12}, "C left in broken ligands by its first dose": [11, 11, 11, 11, 11, 11, 8.9], "at_400_°C_where_the_cycles_give_no_growth": {"left_on_each_nm2": {"O*": 14, "Cu*": 6.5, "I*": 3.8, "CuI*": 0.29}}}, "RPBE": {"outcomes": {"50 to 100 °C": "no growth of CuAl2, with solid Al2O3 favoured", "125 to 325 °C": "no growth of CuAl2, with solid C favoured", "350 °C": "etching, with solid Al2O3 favoured", "375 °C": "etching, with solid Al2O3 favoured; a dose converts or removes nearly all of the main solid within reach, so the amounts may depend on that assumed depth", "400 to 650 °C": "etching; a dose converts or removes nearly all of the main solid within reach, so the amounts may depend on that assumed depth"}, "°C": [100, 150, 200, 250, 300, 350, 400], "Cu in a cycle": [0, 0.0058, 0, -0.0054, -0.025, -0.48, -5.0], "Al in a cycle": [0, -0.0094, -0.0091, -0.016, -0.05, -0.97, -10], "Cu from the precursor alone, with no sink for its carbon": [0, 0, 0, 0, 0, 0.016, 0.011], "Cu from the precursor alone, if its residues can form solids, and its carbon graphite, with no barrier": [0, 0, 0, 0, 0, 0.019, 0.01], "still_changing_in_the_last_cycle": "75 to 100, 175 to 200 and 250 °C", "earlier_cycles_that_did_grow_where_the_last_doesn't,_if_ten_or_more": {"100 °C": 31}, "C left in broken ligands by its first dose": [1.5, 11, 11, 11, 11, 11, 8.9], "at_325_°C_where_the_cycles_give_no_growth": {"left_on_each_nm2": {"O*": 9.3, "Cu*": 6.6, "CuI*": 0.97, "CH3CCHCCH2*": 0.88}}}, "rev-vdW-DF2, if every adsorbate crowds every other": {"50 to 200 °C": "no growth of CuAl2, with solid Al2O3 favoured", "225 to 300 °C": "no growth of CuAl2, with solid C favoured", "325 °C": "no growth of CuAl2, with solid Al2O3 favoured", "350 to 375 °C": "no growth of CuAl2, with solid C favoured", "400 to 625 °C": "no growth of CuAl2, with solid Al2O3 favoured", "650 °C": "etching, with solid Al2O3 favoured; a dose converts or removes nearly all of the main solid within reach, so the amounts may depend on that assumed depth"}, "rev-vdW-DF2, if a metal atom can join or leave the film with one halogen, as at a kink": {"50 to 75 °C": "no growth of CuAl2, with solid Al2O3 favoured", "100 to 300 °C": "no growth of CuAl2, with solid C favoured", "325 to 350 °C": "no growth of CuAl2, with solid Al2O3 favoured", "375 to 450 °C": "no growth of CuAl2", "475 to 500 °C": "etching", "525 °C": "etching, with solid Al2O3 favoured", "550 to 650 °C": "etching; a dose converts or removes nearly all of the main solid within reach, so the amounts may depend on that assumed depth"}}, "one_simulated_cycle": {"about": "Cycle 100 of rev-vdW-DF2's simulation at 400 °C, on each nm². Only the largest amounts are given.", "doses": [{"dose": "Cu(P(CH3)3)(acac)", "gases_given_off_less_taken_up": {}, "left_after_its_purge": {"O*": 15, "Cu*": 6.5, "I*": 3.5, "CuI*": 0.47}, "change_in_solids": {}}, {"dose": "AlI3", "gases_given_off_less_taken_up": {"AlI(g)": 1.3, "AlI3(g)": -1.3, "I2(g)": 0.53, "I(g)": 0.089}, "left_after_its_purge": {"O*": 15, "Cu*": 6.5, "I*": 5.0, "CuI*": 0.42}, "change_in_solids": {"Cu(s)": 0.06}}, {"dose": "H2", "gases_given_off_less_taken_up": {"HI(g)": 1.4, "H2(g)": -0.68, "I2(g)": 0.019, "I(g)": 0.0058}, "left_after_its_purge": {"O*": 15, "Cu*": 6.5, "I*": 3.5, "CuI*": 0.47}, "change_in_solids": {"Cu(s)": -0.048}}]}, "simulated_window_up_to_400_°C": {"rev-vdW-DF2": "none", "r²SCAN+rVV10": "none", "optB88-vdW": "none", "RPBE": "none", "agreement": "No functional has one.", "rev-vdW-DF2, if every adsorbate crowds every other": "none", "rev-vdW-DF2, if a metal atom can join or leave the film with one halogen, as at a kink": "none"}}